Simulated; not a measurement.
{"material": "amorphous SiO₂/largely crystalline HfO₂ with an oxide layer of 50% Ca and 50% Sm", "family": "dipole layers between amorphous silica and largely crystalline hafnia", "design": {"dopant": "Sm", "codopant": "Ca", "share": 50}, "added_cations_1e14_per_cm2": {"Ca": 3.63, "Sm": 3.63}, "method": "Learned potentials made this structure. NEP89 quenched the two films, and PET-MAD relaxed them, and then, with every mass set to 25 u, melted the middle of the stack at 5000 K, held it at 3200 K for 4.5 ps, cooled it to 1400 K in 9 ps and then to 100 K, and relaxed it. r²SCAN in our DFT code at 500 eV (PAW, Γ point, dipole correction) then relaxed it for up to 12 steps, towards 0.12 eV/Å. Atoms tagged 0 stayed where the potentials put them, and those tagged 2 moved as one body. The undoped stacks' and crystalline oxides' values were calculated beforehand in our DFT code, with the same PAW files. A threshold shift is the vacuum step of a blank, which is the same stack with a layer of HfO₂, less this stack's. The learned potential is poor for open 4f shells, so it melted Y in place of Sm, and only the DFT relaxation tells the two apart. There Sm is trivalent, with its 4f electrons held in the core, so their levels are left out of the gap.", "check_against_measurements": "This method missed its check: for six elements, differences between mean shifts were 0.32 V off, where 0.25 was allowed and predicting no change gives 0.44. That supports a large change's direction, and not its size. The other quantities are unchecked. No measured shift was compared for Ca. No measured shift was compared for Sm.", "limits": "There is no silicon channel, gate metal or fixed charge, and the layer was put at the interface by hand. The potentials have no explicit long-range electrostatics. PET-MAD's energies favour large dipoles more than r²SCAN's do, so it probably exaggerates differences between layers. The slab's free faces can set its gap. The melt's height is fixed by an assumed volume for each oxide, which the added thickness mostly repeats.", "note": "This is one small glass. Its step scatters from glass to glass by 0.6 to 1.2 V, depending on the layer, so only the mean of many is a prediction. A state's shares are as our DFT code divides it among the atoms, and another division would give other shares.", "caution": "Some of these results are doubtful; see the notes after them.", "zero_of_the_shifts": "The blank only adds HfO₂ to HfO₂, which should shift nothing, yet its vacuum step lies 0.26 ± 0.05 V from that of the stack with no layer, for an unknown cause. So the zero of these shifts is unsure by about that much, and those from the blank were mostly more negative than the measured ones.", "threshold_shift_of_all_cells_V": {"mean": -0.645, "standard_error": 0.078, "cells": 128, "mean_from_the_stack_with_no_layer": -0.38}, "r2SCAN": {"vacuum_step_hafnia_less_silica_eV": -1.167, "slab_gap_eV": 4.228, "highest_filled_state_shares": {"Si": 0.04, "O": 0.94, "Hf": 0.0, "Ca": 0.01, "Sm": 0.0}, "lowest_empty_state_shares": {"Si": 0.0, "O": 0.41, "Hf": 0.57, "Ca": 0.01, "Sm": 0.01}, "threshold_shift_V": -0.251, "largest_force_left_eV_per_angstrom": 0.101, "dopants": {"Ca": {"effective_coordination_number": 4.9, "oxygen_bond_angstrom": 2.355, "share_of_its_oxygens_on_Si": 0.75, "share_of_its_oxygens_on_Hf": 0.35}, "Sm": {"effective_coordination_number": 5.6, "oxygen_bond_angstrom": 2.347, "share_of_its_oxygens_on_Si": 0.48, "share_of_its_oxygens_on_Hf": 0.62}}, "Si_O_Si_bridges": 41, "oxygens_on_one_Si": 14, "O_O_bonds": 0}, "structure_from_the_learned_potentials": {"cell_angstrom": [10.5, 10.5, 29.0], "elements": "Si O O Si Si Si Si O O Si Si O Si O O O O O O Si O O Si O O O O Si O Si O Si O O O O O O Si O O O Si O Si O Si Si O Si O Si Si O O Si O O O O O O O Si O Si O O O O O O O O O Hf Hf Hf O O O Hf O Hf O Hf O Hf Hf Hf O O O Hf O O Hf Hf O O Hf Hf O O O Hf O O Hf O O Hf O O O O O Hf Hf O O Hf O O Hf O O Hf Hf O O O O O O O O O O O Hf O O O O O Ca O Ca Ca Sm O Sm Sm O O Sm Ca O O O O", "tags": "000110000011010101110110011001011111011101001111100011011110010010101010121212222212222122112112112121211122111211212122112212222111211211211122111111111111111111", "positions_angstrom": [[0.76, 0.581, 5.881], [4.452, 4.374, 8.047], [8.65, 3.185, 6.77], [9.556, 3.466, 16.166], [9.821, 5.363, 10.267], [4.683, 7.5, 6.581], [5.706, 1.906, 5.974], [0.191, 9.733, 6.588], [2.17, 0.05, 5.229], [8.631, 1.666, 6.181], [7.241, 6.976, 10.771], [4.142, 7.296, 10.664], [9.533, 9.768, 7.73], [1.221, 2.754, 13.034], [4.379, 6.017, 5.968], [0.065, 4.339, 11.285], [1.183, 1.844, 6.806], [10.337, 1.446, 11.259], [8.5, 5.945, 11.147], [5.697, 1.52, 12.861], [5.341, 3.475, 5.709], [5.916, 10.237, 9.213], [4.762, 7.033, 12.137], [3.704, 10.429, 7.484], [3.813, 7.754, 7.936], [4.584, 9.818, 11.315], [10.431, 6.855, 9.911], [9.352, 4.511, 7.374], [2.787, 3.875, 6.07], [10.393, 2.89, 12.118], [4.206, 8.718, 5.59], [4.162, 6.119, 14.708], [2.004, 8.38, 9.717], [3.834, 6.028, 13.057], [4.145, 1.631, 12.329], [6.001, 0.492, 14.039], [7.197, 1.58, 5.431], [6.64, 0.822, 11.62], [3.236, 4.34, 9.189], [6.171, 6.233, 11.748], [8.646, 0.603, 7.424], [3.684, 3.99, 10.647], [1.56, 3.396, 7.018], [2.054, 3.38, 8.563], [3.161, 7.305, 9.355], [9.006, 2.964, 12.934], [0.433, 8.424, 10.068], [3.567, 0.575, 11.209], [0.658, 8.528, 15.631], [7.62, 7.162, 7.729], [9.89, 1.242, 5.188], [4.726, 0.668, 8.514], [6.132, 9.954, 10.8], [2.102, 0.197, 11.677], [8.622, 8.436, 7.726], [0.504, 0.129, 11.994], [7.067, 6.787, 9.195], [3.779, 1.199, 9.725], [5.185, 8.159, 13.17], [9.582, 4.357, 8.97], [0.354, 4.46, 6.739], [0.114, 9.099, 11.519], [4.675, 0.869, 5.254], [4.265, 4.461, 6.423], [10.267, 9.584, 9.147], [3.661, 10.243, 5.858], [2.544, 5.841, 9.154], [8.454, 5.859, 7.145], [0.071, 0.23, 13.552], [5.608, 1.663, 7.591], [3.634, 7.46, 15.416], [6.298, 7.531, 6.842], [5.7, 1.64, 16.734], [6.555, 1.549, 23.81], [4.389, 6.777, 18.348], [5.117, 1.548, 22.284], [2.328, 8.602, 16.655], [10.372, 5.043, 22.28], [6.229, 10.297, 21.997], [9.0, 5.042, 23.748], [3.703, 6.803, 21.805], [10.367, 1.548, 22.281], [4.946, 1.756, 20.17], [5.114, 8.549, 22.29], [3.701, 10.301, 21.802], [7.702, 10.296, 23.382], [8.961, 3.288, 21.797], [2.907, 6.965, 19.517], [7.705, 6.796, 23.382], [7.705, 3.293, 23.38], [1.786, 7.024, 17.789], [7.897, 9.867, 15.614], [3.743, 8.553, 23.762], [0.579, 10.323, 18.981], [7.445, 7.784, 19.671], [8.955, 6.798, 21.797], [4.051, 10.421, 19.795], [9.33, 3.373, 19.622], [1.303, 8.548, 23.809], [8.978, 6.891, 17.516], [2.452, 6.798, 23.386], [6.3, 3.762, 18.995], [6.238, 3.296, 21.989], [4.925, 4.645, 20.135], [7.708, 2.285, 18.983], [3.671, 1.172, 17.049], [0.988, 3.296, 21.989], [6.56, 5.044, 23.81], [3.332, 3.307, 19.742], [6.454, 7.798, 16.765], [9.519, 9.903, 17.823], [2.454, 3.296, 23.383], [8.38, 7.176, 14.909], [10.407, 8.485, 20.026], [0.981, 6.798, 21.996], [5.622, 10.116, 18.517], [0.979, 10.299, 21.996], [9.154, 6.854, 19.617], [2.45, 10.299, 23.386], [8.995, 8.548, 23.752], [3.199, 2.056, 15.408], [7.447, 6.072, 16.271], [3.745, 1.548, 23.758], [3.71, 3.294, 21.801], [5.867, 8.102, 18.651], [6.23, 6.799, 21.998], [1.308, 5.045, 23.809], [10.366, 8.548, 22.282], [5.121, 5.045, 22.285], [7.802, 4.876, 19.547], [6.332, 4.576, 17.219], [8.429, 4.416, 15.466], [8.951, 10.298, 21.795], [2.33, 4.987, 19.454], [1.596, 0.218, 16.992], [6.555, 8.547, 23.812], [9.817, 3.796, 17.744], [9.141, 1.887, 15.944], [1.302, 1.551, 23.811], [2.452, 9.176, 18.978], [9.282, 8.485, 16.172], [10.228, 5.142, 20.189], [3.749, 5.047, 23.754], [8.995, 1.543, 23.755], [3.948, 3.259, 17.831], [10.415, 1.537, 19.955], [8.375, 0.917, 13.919], [7.093, 8.62, 11.029], [1.904, 4.86, 17.051], [3.165, 3.782, 12.693], [1.067, 1.587, 15.009], [5.993, 3.021, 13.432], [5.184, 3.478, 15.668], [5.665, 9.065, 15.04], [2.662, 1.299, 19.084], [0.568, 3.627, 15.607], [7.596, 0.723, 17.409], [7.643, 4.724, 13.205], [5.783, 5.739, 14.866], [4.0, 9.813, 16.336], [4.589, 8.478, 20.252], [3.411, 4.794, 15.248]]}, "structure_after_r2SCAN": {"cell_angstrom": [10.5, 10.5, 29.0], "elements": "Si O O Si Si Si Si O O Si Si O Si O O O O O O Si O O Si O O O O Si O Si O Si O O O O O O Si O O O Si O Si O Si Si O Si O Si Si O O Si O O O O O O O Si O Si O O O O O O O O O Hf Hf Hf O O O Hf O Hf O Hf O Hf Hf Hf O O O Hf O O Hf Hf O O Hf Hf O O O Hf O O Hf O O Hf O O O O O Hf Hf O O Hf O O Hf O O Hf Hf O O O O O O O O O O O Hf O O O O O Ca O Ca Ca Sm O Sm Sm O O Sm Ca O O O O", "tags": "000110000011010101110110011001011111011101001111100011011110010010101010121212222212222122112112112121211122111211212122112212222111211211211122111111111111111111", "positions_angstrom": [[0.76, 0.581, 5.881], [4.452, 4.374, 8.047], [8.65, 3.185, 6.77], [9.63, 3.281, 16.211], [9.869, 5.345, 10.258], [4.683, 7.5, 6.581], [5.706, 1.906, 5.974], [0.191, 9.733, 6.588], [2.17, 0.05, 5.229], [8.631, 1.666, 6.181], [7.285, 6.945, 10.751], [4.177, 7.244, 10.657], [9.533, 9.768, 7.73], [1.284, 2.713, 13.02], [4.379, 6.017, 5.968], [0.105, 4.315, 11.275], [1.183, 1.844, 6.806], [10.434, 1.42, 11.204], [8.559, 5.946, 11.134], [5.797, 1.499, 12.79], [5.341, 3.475, 5.709], [5.921, 10.213, 9.172], [4.814, 6.986, 12.126], [3.704, 10.429, 7.484], [3.813, 7.754, 7.936], [4.62, 9.767, 11.274], [10.469, 6.833, 9.867], [9.352, 4.511, 7.374], [2.787, 3.875, 6.07], [10.46, 2.846, 12.097], [4.206, 8.718, 5.59], [4.312, 5.958, 14.7], [2.041, 8.37, 9.717], [3.944, 5.949, 13.058], [4.218, 1.569, 12.326], [6.083, 0.581, 14.074], [7.197, 1.58, 5.431], [6.696, 0.741, 11.584], [3.242, 4.331, 9.186], [6.23, 6.208, 11.735], [8.646, 0.603, 7.424], [3.707, 3.968, 10.632], [1.56, 3.396, 7.018], [2.054, 3.38, 8.563], [3.184, 7.284, 9.357], [9.076, 2.892, 12.911], [0.464, 8.398, 10.032], [3.607, 0.526, 11.214], [0.79, 8.348, 15.63], [7.62, 7.162, 7.729], [9.89, 1.242, 5.188], [4.726, 0.668, 8.514], [6.162, 9.904, 10.75], [2.156, 0.136, 11.712], [8.622, 8.436, 7.726], [0.542, 0.082, 11.947], [7.076, 6.742, 9.183], [3.794, 1.179, 9.737], [5.226, 8.14, 13.132], [9.582, 4.357, 8.97], [0.354, 4.46, 6.739], [0.143, 9.056, 11.481], [4.675, 0.869, 5.254], [4.265, 4.461, 6.423], [10.292, 9.57, 9.128], [3.661, 10.243, 5.858], [2.548, 5.829, 9.154], [8.454, 5.859, 7.145], [0.069, 0.147, 13.488], [5.608, 1.663, 7.591], [3.753, 7.266, 15.45], [6.298, 7.531, 6.842], [5.774, 1.354, 16.821], [6.647, 1.256, 23.852], [4.531, 6.479, 18.381], [5.209, 1.255, 22.326], [2.441, 8.379, 16.69], [10.464, 4.75, 22.322], [6.321, 10.004, 22.039], [9.092, 4.749, 23.79], [3.795, 6.51, 21.846], [10.459, 1.254, 22.323], [5.012, 1.454, 20.217], [5.206, 8.256, 22.331], [3.793, 10.008, 21.843], [7.794, 10.003, 23.424], [9.053, 2.995, 21.838], [3.044, 6.694, 19.548], [7.797, 6.503, 23.424], [7.797, 3.0, 23.422], [1.944, 6.767, 17.794], [8.058, 9.678, 15.572], [3.835, 8.26, 23.804], [0.7, 10.063, 19.019], [7.582, 7.558, 19.719], [9.047, 6.505, 21.839], [4.145, 10.135, 19.837], [9.392, 3.111, 19.683], [1.395, 8.255, 23.851], [9.102, 6.668, 17.529], [2.544, 6.505, 23.428], [6.385, 3.59, 18.997], [6.33, 3.003, 22.03], [5.016, 4.37, 20.197], [7.727, 2.084, 19.1], [3.732, 0.996, 17.122], [1.08, 3.002, 22.031], [6.652, 4.751, 23.851], [3.413, 3.034, 19.809], [6.634, 7.647, 16.828], [9.672, 9.599, 17.843], [2.546, 3.003, 23.425], [8.525, 6.926, 14.905], [10.53, 8.192, 20.064], [1.073, 6.505, 22.038], [5.756, 9.822, 18.606], [1.071, 10.006, 22.037], [9.263, 6.573, 19.641], [2.542, 10.006, 23.428], [9.087, 8.255, 23.794], [3.322, 1.875, 15.464], [7.571, 5.885, 16.303], [3.837, 1.255, 23.8], [3.802, 3.001, 21.842], [5.992, 7.823, 18.714], [6.322, 6.506, 22.04], [1.4, 4.752, 23.851], [10.458, 8.256, 22.324], [5.213, 4.752, 22.327], [7.882, 4.689, 19.587], [6.437, 4.385, 17.212], [8.486, 4.19, 15.481], [9.043, 10.006, 21.837], [2.452, 4.731, 19.491], [1.69, 0.016, 17.065], [6.647, 8.254, 23.854], [9.781, 3.552, 17.801], [9.268, 1.698, 15.951], [1.394, 1.258, 23.852], [2.559, 8.914, 18.999], [9.41, 8.27, 16.148], [10.325, 4.85, 20.23], [3.841, 4.754, 23.796], [9.087, 1.25, 23.796], [4.039, 3.027, 17.897], [10.469, 1.265, 19.965], [8.444, 0.841, 13.961], [7.141, 8.59, 10.976], [2.187, 4.622, 17.04], [3.227, 3.735, 12.678], [1.143, 1.408, 15.026], [6.114, 3.021, 13.257], [5.402, 3.178, 15.561], [5.782, 8.989, 15.074], [2.734, 1.046, 19.179], [0.66, 3.494, 15.713], [7.692, 0.416, 17.584], [7.782, 4.713, 13.2], [5.932, 5.649, 14.849], [4.075, 9.626, 16.43], [4.676, 8.185, 20.287], [3.591, 4.59, 15.177]]}, "notes_on_the_results": {"known_limit": "Where our DFT code holds a lanthanide's 4f shell in the core, it uses pslibrary's PAW files with an added f projector. That projector was set by agreement with VASP, so a repeat in VASP isn't wholly independent. "}, "run_times": ["melt and quench of 2 cells with the learned potential PET-MAD, 64 runs (162 atoms): 2,143 to 5,808 s each on 4 vCPUs (AMD EPYC, Intel Xeon).", "r²SCAN relaxation in our DFT code, 128 runs (162 atoms): 126 to 911 s each on 16 vCPUs (AMD EPYC, Intel Xeon).", "HSE06 single point in our DFT code, 4 runs (162 atoms): 661 to 1,191 s each on 16 vCPUs (AMD EPYC, Intel Xeon)."]}